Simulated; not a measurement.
{"property": "formation energy and charge levels of a defect in a 2D semiconductor or insulator", "host": "monolayer InSe (GaSe type)", "formula": "InSe", "defect": "Pb on a site of In beside an adatom of H", "symbol": "Pb_In–H_ad", "series": ["Atoms on a site of In, beside an adatom of H, in monolayer InSe, with what is put in changing", "Monolayers with Pb on the site of a cation beside H as an adatom, with the host changing"], "method": "Plane-wave PAW DFT in our DFT code, on a free-standing monolayer that repeats only in its plane, with no symmetry and no vibrations. r²SCAN+rVV10 made 116 rough relaxations in a cell of 36 sites at one k-point, from different sites, remade bonds, random moves and net spins, and from the lowest neutral shapes among 120 relaxations in a learned potential. The search had no starts from the learned potential PET-MAD. In 3,051 other cases its starts gave a neutral form over 0.1 eV (4% of a typical gap) below the other first starts' in 1.0%, and such a form of another defect in 2.4%. That test covered only neutral states. r²SCAN+rVV10 relaxed the lowest few at each charge in the main cell of 144 sites at Γ, and HSE06, which has no dispersion here, relaxed the lowest few of those, and each charge's shape at the next. r²SCAN+rVV10 also tried HSE06's lowest. rev-vdW-DF2 relaxed only r²SCAN+rVV10's lowest, or failing that HSE06's. Each of these three functionals has its own lattice, which is held. Forces were brought under 0.025 eV/Å. The charges from −2 to +2 were tried. The screened hybrid is a single point on HSE06's structure. It is r²SCAN with a share of exact exchange that follows the sheet's calculated screening, from 14% at short range to 100% at long range. Spin–orbit coupling is only in the values that name it, which are single points with any moment along the normal. Each listed charge's lowest state in the main cell was tested by our DFT code's search for lower electronic states. A charged cell is corrected to a lone defect by our own form of the dielectric-slab correction (after Komsa and others, Phys. Rev. X 4, 031044), with r²SCAN+rVV10's static polarisabilities and the far atoms' potentials. The large cell has 256 sites.", "lab_check_and_known_error": "This kind missed its lab check for levels, sites and ionisation energies, and passed it for the type of doping. The levels were measured by tunnelling in Mo and W dichalcogenides on substrates, while these sheets are free, and are themselves uncertain by 0.1 to 0.35 eV. With spin–orbit shifts added, HSE06's one-electron levels missed 21 measured depths by 0.30 eV on average (14% of the gap, against a mark of 10%), mostly by being shallower, and ordered 87% of clearly different pairs rightly. Its charge transition levels missed 12 by 0.29 eV (15%), the screened hybrid's by 0.27 (14%), and both ordered only 55% rightly. HSE06 had the measured type of doping in 24 of 26 cases, and the site, shape or spin in 10 of 14, some of them measured on thicker crystals, and two hosts' ionisation energies missed by 3% on average. Before doubtful measurements were set aside those were 25 of 29, 10 of 15 and, for three hosts, 6%. No formation energy was checked against a measurement. In r²SCAN+rVV10, and mostly in Mo and W dichalcogenides, a cell about twice as large moved formation energies and levels by 0.02 eV on average (under 1% of the mean energy or gap), though a shallow carrier's can move by 0.2. In that functional VASP repeated 49 formation energies to 0.02 eV on average (0.7% of their mean size), and 99 levels to under 0.01 eV (0.3% of the gap). In 59 cases from across this kind, a search with three times the starts found an HSE06 state that was over 0.1 eV lower (4% of a typical gap) at 10 of 195 charges, by up to 0.85 eV, though at none in a Mo or W dichalcogenide.", "definitions": "A defect counts as named while its guests stay near their sites and no other atom leaves its own by most of a bond. Other defects of the same atoms, such as swaps, weren't searched in full. Charge transition levels are thermodynamic, between the lowest shapes and spins found at each charge, and include the weakly screened energy of charging a sheet in vacuum. Of the band gaps, only the screened hybrid's and G₀W₀'s have that energy too, so a level just beyond another method's edge (a negative depth) can be inside a free sheet's gap. The screened hybrid's depths can be a few tenths of an eV too large, as its gap is mostly wider than G₀W₀'s and lacks spin–orbit coupling. A substrate or a dielectric would narrow the gap, and make donors and acceptors shallower. A carrier spreads over the cell if its mean weight on the outer half of the atoms is over 60% of that on all. A charge that is only such a carrier isn't counted, and a method that doesn't hold a charge has no value for its levels. A defect that is positive at mid-gap acts as a donor, and one that is negative as an acceptor, while a neutral one may still be a deep trap. There two charges are given where a level lies within 0.1 eV, and a neutral defect's spread carrier counts as given up. The screening length is 2π times the in-plane polarisability. One-electron levels are Kohn–Sham eigenvalues above that method's valence band, aligned by the far atoms with no charge correction. They're among the ten bands on either side of the last filled one, less those that spread over the cell. Without spin or spin–orbit coupling each holds two electrons. HSE06's solid reservoirs have r²SCAN+rVV10's cells, which are scaled to its own minimum unless they hold layers, chains or molecules. In a limit that is rich in one of the host's elements, the monolayer sets the other's, and no further compound is considered. A method in which the monolayer is unstable against its elements has no such limits. Heights count from the bent sheet, and nearest atoms are in Å from the defect's middle, with z along the normal. Moments are Hirshfeld's. A small v is a vacancy.", "notes": ["Pb_In–H_ad(0) is counted, in r²SCAN+rVV10 and the runs that start from it, with another shape. There: One In lies 2.09 Å outwards and 0.08 Å sideways from a site of In, with 1 H at 1.71 Å and 3 Se at 2.61 and 2.63 (×2) Å. One Pb lies 0.56 Å inwards and 0.07 Å sideways from a site of In, with 3 Se at 2.83 and 2.85 (×2) Å. One H lies 2.51 Å beyond the sheet's outer plane of atoms, leaning from its nearest atom, with 1 In at 1.71 Å. The two sites are 2.78 Å apart, one above the other. The Pb and the H are 6.00 Å apart.", "At the charge -2, HSE06 didn't hold a further electron at the defect.", "In the screened hybrid the charge +1 is stable over less than 0.15 eV, which is within the method's error."], "host_values": {"lattice_constants_Å": {"HSE06": [4.039], "r²SCAN+rVV10": [4.007], "rev-vdW-DF2": [4.049]}, "bonds_in_HSE06_Å": {"In–Se": [2.65], "In–In": [2.8]}, "band_gap_eV": {"HSE06": 2.27, "screened hybrid": 3.18, "r²SCAN+rVV10": 2.07, "rev-vdW-DF2": 1.46, "r²SCAN+rVV10 with spin–orbit coupling": 2.05, "G₀W₀ from r²SCAN, on HSE06's structure": 3.02}, "valence_band_from_the_vacuum_eV": {"HSE06": -6.43, "screened hybrid": -6.95, "r²SCAN+rVV10": -6.27, "rev-vdW-DF2": -6.16, "r²SCAN+rVV10 with spin–orbit coupling": -6.24}, "static_screening_length_in_r²SCAN+rVV10_Å": 40.1, "carriers_trapped_by_the_perfect_sheet": {"about": "In the same cells and methods, the sheet with no defect was searched for a pair of holes or of electrons that traps itself, from joined atoms and broken bonds, and in HSE06 for a single carrier, from a few distortions. A positive depth means that they are lower trapped than in the band, and a negative one that the state is metastable. No barrier to trapping was calculated, and none of this was checked against a measurement.", "states": [{"carriers": "a hole", "structure_in_HSE06": "No bond is made or broken. The largest moment is 0.09 μB, on Se.", "transition": "(+1/0)", "above_the_valence_band_eV": {"HSE06": -0.24, "screened hybrid": 0.2}}, {"carriers": "two holes", "structure_in_HSE06": "One In lies 1.09 Å outwards from a site of In, with 3 Se at 2.52 Å. One In lies 1.09 Å outwards from a site of In, with 3 Se at 2.52 Å. Those two sites are 2.80 Å apart, one above the other.", "transition": "(+2/0)", "above_the_valence_band_eV": {"HSE06": -0.41, "screened hybrid": -0.05, "r²SCAN+rVV10": -0.74}}]}, "formation_energy_eV_per_formula_unit": {"HSE06": -1.29, "r²SCAN+rVV10": -1.2, "rev-vdW-DF2": -0.89}}, "formation_energy_when_neutral_eV": {"caution": "Some of these results are doubtful; see the notes after them.", "from fcc Pb, H₂ gas and solid In (I4/mmm)": {"HSE06": 1.38, "r²SCAN+rVV10": 1.41, "rev-vdW-DF2": 1.27, "r²SCAN+rVV10 in the large cell": 1.41}, "on the two limits": "They are lower bounds, since a guest's own compounds with the host's elements may form first, which can raise them by several eV.", "In-rich, with Pb from fcc Pb and H from H₂ gas": {"HSE06": 1.38, "r²SCAN+rVV10": 1.41, "rev-vdW-DF2": 1.27}, "Se-rich, with Pb from fcc Pb and H from H₂ gas": {"HSE06": 0.09, "r²SCAN+rVV10": 0.21, "rev-vdW-DF2": 0.38}, "notes_on_the_results": {"caution": ["At the charge 0, r²SCAN+rVV10 has another shape or spin than HSE06, and rev-vdW-DF2 starts from that."]}}, "energy_to_part_it_into_its_two_neutral_defects_eV": {"HSE06": 1.78, "r²SCAN+rVV10": 1.76, "rev-vdW-DF2": 1.46}, "charge_with_the_Fermi_level_at_mid_gap": {"HSE06": "0", "screened hybrid": "0", "r²SCAN+rVV10": "0", "rev-vdW-DF2": "0"}, "charges_stable_within_the_gap": {"HSE06": [2, 0], "screened hybrid": [2, 1, 0]}, "charge_transition_levels": [{"transition": "(+2/+1)", "from_the_vacuum_eV": {"HSE06": -6.23, "screened hybrid": -6.37, "r²SCAN+rVV10": -6.32, "rev-vdW-DF2": -6.31, "r²SCAN+rVV10 with spin–orbit coupling": -6.35, "r²SCAN+rVV10 in the large cell": -6.33}, "above_the_valence_band_eV": {"HSE06": 0.2, "screened hybrid": 0.58, "r²SCAN+rVV10": -0.05, "rev-vdW-DF2": -0.15, "r²SCAN+rVV10 with spin–orbit coupling": -0.11, "r²SCAN+rVV10 in the large cell": -0.06}, "below_the_conduction_band_eV": {"HSE06": 2.07, "screened hybrid": 2.6, "r²SCAN+rVV10": 2.12, "rev-vdW-DF2": 1.61, "r²SCAN+rVV10 with spin–orbit coupling": 2.16, "r²SCAN+rVV10 in the large cell": 2.13}, "notes_on_the_results": {"caution": ["In HSE06 the charge +1 is never the lowest (negative U)."]}}, {"transition": "(+1/0)", "from_the_vacuum_eV": {"HSE06": -6.27, "screened hybrid": -6.35, "r²SCAN+rVV10": -6.3, "rev-vdW-DF2": -6.28, "r²SCAN+rVV10 with spin–orbit coupling": -6.21, "r²SCAN+rVV10 in the large cell": -6.31}, "above_the_valence_band_eV": {"HSE06": 0.17, "screened hybrid": 0.6, "r²SCAN+rVV10": -0.03, "rev-vdW-DF2": -0.12, "r²SCAN+rVV10 with spin–orbit coupling": 0.03, "r²SCAN+rVV10 in the large cell": -0.04}, "below_the_conduction_band_eV": {"HSE06": 2.1, "screened hybrid": 2.58, "r²SCAN+rVV10": 2.1, "rev-vdW-DF2": 1.59, "r²SCAN+rVV10 with spin–orbit coupling": 2.02, "r²SCAN+rVV10 in the large cell": 2.11}, "notes_on_the_results": {"caution": ["At the charge 0, r²SCAN+rVV10 has another shape or spin than HSE06, and rev-vdW-DF2 starts from that. In HSE06 the charge +1 is never the lowest (negative U)."]}}, {"transition": "(0/-1)", "caution": "Some of these results are doubtful; see the notes after them.", "from_the_vacuum_eV": {"HSE06": -3.51, "screened hybrid": -3.57, "r²SCAN+rVV10": -3.57, "r²SCAN+rVV10 with spin–orbit coupling": -3.65}, "above_the_valence_band_eV": {"HSE06": 2.92, "screened hybrid": 3.37, "r²SCAN+rVV10": 2.7, "r²SCAN+rVV10 with spin–orbit coupling": 2.59}, "below_the_conduction_band_eV": {"HSE06": -0.66, "screened hybrid": -0.19, "r²SCAN+rVV10": -0.63, "r²SCAN+rVV10 with spin–orbit coupling": -0.54}, "notes_on_the_results": {"caution": ["At the charge 0, r²SCAN+rVV10 has another shape or spin than HSE06, and rev-vdW-DF2 starts from that. At the charge -1 the carrier is lower when spread over the cell in HSE06 and r²SCAN+rVV10, where a higher state that holds it is counted. At the charge -1 the same atoms were 0.2 eV lower as another defect, in r²SCAN+rVV10's rough search, which isn't counted."]}}, {"transition": "(+2/0)", "caution": "Some of these results are doubtful; see the notes after them.", "from_the_vacuum_eV": {"HSE06": -6.25, "screened hybrid": -6.36, "r²SCAN+rVV10": -6.31, "rev-vdW-DF2": -6.29, "r²SCAN+rVV10 with spin–orbit coupling": -6.28, "r²SCAN+rVV10 in the large cell": -6.32}, "above_the_valence_band_eV": {"HSE06": 0.18, "screened hybrid": 0.59, "r²SCAN+rVV10": -0.04, "rev-vdW-DF2": -0.14, "r²SCAN+rVV10 with spin–orbit coupling": -0.04, "r²SCAN+rVV10 in the large cell": -0.05}, "below_the_conduction_band_eV": {"HSE06": 2.08, "screened hybrid": 2.59, "r²SCAN+rVV10": 2.11, "rev-vdW-DF2": 1.6, "r²SCAN+rVV10 with spin–orbit coupling": 2.09, "r²SCAN+rVV10 in the large cell": 2.12}, "notes_on_the_results": {"caution": ["At the charge 0, r²SCAN+rVV10 has another shape or spin than HSE06, and rev-vdW-DF2 starts from that."]}}], "agreement_of_the_methods": "HSE06, r²SCAN+rVV10 and rev-vdW-DF2 agree on the sign of the formation energy from the elements, and span 0.14 eV, or 10% of the largest. HSE06, screened hybrid, r²SCAN+rVV10 and rev-vdW-DF2 agree on its charge at mid-gap. From the vacuum, the 4 functionals' (+2/+1) levels span 0.14 eV, or 6% of HSE06's gap. From the vacuum, the 4 functionals' (+1/0) levels span 0.08 eV, or 4% of HSE06's gap. From the vacuum, the 3 functionals' (0/-1) levels span 0.06 eV, or 3% of HSE06's gap. From the vacuum, the 4 functionals' (+2/0) levels span 0.11 eV, or 5% of HSE06's gap.", "states": [{"charge": 2, "method": "HSE06", "net_spin_μB": 0, "structure": "One Pb lies 0.30 Å inwards and 0.33 Å sideways from a site of In, with 3 Se at 2.70 (×2) and 2.87 Å and 1 In at 3.21 Å. One H lies 1.02 Å beyond the sheet's outer plane of atoms, in line with a site of Se along the normal, with 1 Se at 1.47 Å. The Pb and the H are 3.57 Å apart.", "Bader_charges_e": ["Pb +0.71", "H +0.00"], "one_electron_levels_in_the_gap_eV": {"HSE06": ["1.84: empty, 56% on Se, 32% on In, 12% on Pb", "2.17: empty, 38% on In, 32% on Se, 27% on Pb"], "r²SCAN+rVV10 with spin–orbit coupling": ["1.46 (×2): empty", "1.75 (×2): empty"]}, "charge_correction_eV": 2.76, "nearest_atoms": ["Pb 1.07 0.62 0.97", "H -1.07 -0.62 3.54", "Se -1.22 -0.71 2.09", "Se 0.79 2.76 2.59", "Se 2.79 -0.69 2.59", "In 0.81 0.47 -2.23", "In -1.24 -3.39 1.31", "In -3.56 0.62 1.31", "In 4.90 0.48 1.41", "In 2.87 4.01 1.41", "In -1.27 3.98 1.38", "In 2.81 -3.08 1.38"], "next_states_found": [{"higher_by_eV": {"HSE06": 0.13}, "net_spin_μB": 0, "structure": "One Pb lies 0.21 Å inwards and 0.06 Å sideways from a site of In, with 3 Se at 2.69 (×2) and 2.71 Å and 1 In at 3.00 Å. One H lies 1.08 Å beyond the sheet's outer plane of atoms, in line with a site of Se along the normal, with 1 Se at 1.47 Å. The Pb and the H are 5.48 Å apart."}]}, {"charge": 1, "method": "HSE06", "net_spin_μB": 1, "structure": "One Pb lies 0.18 Å inwards and 0.07 Å sideways from a site of In, with 2 Se at 2.72 Å and 1 In at 3.06 Å. From it, that site's other neighbours are 1 Se at 3.23 Å. One H lies 1.23 Å beyond the sheet's outer plane of atoms, leaning from its nearest atom, with 1 Se at 1.48 Å. The Pb and the H are 4.71 Å apart.", "largest_moments_μB": ["Pb 0.36", "In 0.18", "Se 0.09", "Se 0.09", "Se 0.05"], "Bader_charges_e": ["Pb +0.56", "H -0.03"], "one_electron_levels_in_the_gap_eV": {"HSE06": ["0.22: up, filled, 43% on Se, 29% on Pb, 25% on In", "1.22: down, empty, 38% on Se, 30% on Pb, 28% on In"], "r²SCAN+rVV10 with spin–orbit coupling": ["0.17: filled", "0.81: empty"]}, "charge_correction_eV": 0.7, "nearest_atoms": ["Pb 1.65 0.96 1.20", "H -1.65 -0.96 3.95", "Se -0.64 -0.37 3.05", "Se 1.77 3.31 2.56", "Se 3.75 -0.13 2.55", "In 1.84 1.06 -1.85", "Se -2.40 -3.76 2.71", "Se -4.46 -0.20 2.71", "In -0.37 -2.60 1.53", "In -2.44 0.98 1.53", "In -4.40 -2.54 1.46", "In -0.31 4.50 1.40", "In 3.74 -2.52 1.40", "In 3.79 4.52 1.33", "In 5.81 1.02 1.32"], "next_states_found": [{"higher_by_eV": {"HSE06": 0.15}, "net_spin_μB": 1, "structure": "One Pb lies 0.25 Å inwards and 0.12 Å sideways from a site of In, with 2 Se at 2.74 Å and 1 In at 3.04 Å. From it, that site's other neighbours are 1 Se at 3.66 Å. One H lies 0.73 Å beyond the sheet's outer plane of atoms, leaning from its nearest atom, with 1 Se at 1.47 Å. The Pb and the H are 2.69 Å apart."}, {"higher_by_eV": {"HSE06": 0.4}, "net_spin_μB": 1, "structure": "One In lies 2.07 Å outwards from a site of In, with 1 H at 1.72 Å and 3 Se at 2.63 (×2) and 2.65 Å. One Pb lies 0.49 Å inwards from a site of In, with 3 Se at 2.81 (×2) and 2.83 Å. One H lies 2.53 Å beyond the sheet's outer plane of atoms, in line with a site of In along the normal, with 1 In at 1.72 Å. The two sites are 2.80 Å apart, one above the other. The Pb and the H are 6.10 Å apart."}]}, {"charge": 0, "method": "HSE06", "net_spin_μB": 0, "structure": "One In lies 2.03 Å outwards from a site of In, with 1 H at 1.72 Å and 3 Se at 2.63 Å. One Pb lies 0.48 Å inwards from a site of In, with 3 Se at 2.81 Å. One H lies 2.50 Å beyond the sheet's outer plane of atoms, in line with a site of In along the normal, with 1 In at 1.72 Å. The two sites are 2.80 Å apart, one above the other. The Pb and the H are 6.07 Å apart.", "Bader_charges_e": ["In +1.16", "Pb +0.81", "H -0.30"], "one_electron_levels_in_the_gap_eV": {"HSE06": [], "r²SCAN+rVV10 with spin–orbit coupling": ["0.07 (×2): filled"]}, "nearest_atoms": ["In 0.00 0.00 -3.48", "Pb 0.00 0.00 0.87", "H 0.00 0.01 -5.20", "Se 1.96 -1.14 2.54", "Se -1.96 -1.14 2.55", "Se 0.00 2.25 2.56", "Se 0.00 2.52 -2.74", "Se 2.19 -1.27 -2.76", "Se -2.19 -1.27 -2.75", "In 2.02 -3.50 1.38", "In -2.01 -3.50 1.38", "In 2.02 3.49 1.40", "In -2.02 3.49 1.40", "In 4.04 0.00 1.38", "In -4.04 0.00 1.39", "In 1.99 -3.54 -1.42", "In 4.06 0.04 -1.42", "In -1.99 -3.54 -1.42", "In 2.07 3.49 -1.40", "In -4.06 0.04 -1.41", "In -2.07 3.49 -1.40"], "next_states_found": [{"higher_by_eV": {"HSE06": 0.0}, "net_spin_μB": 0, "structure": "One In lies 2.07 Å outwards and 0.05 Å sideways from a site of In, with 1 H at 1.71 Å and 3 Se at 2.62 and 2.64 (×2) Å. One Pb lies 0.51 Å inwards from a site of In, with 3 Se at 2.82 and 2.85 (×2) Å. One H lies 2.51 Å beyond the sheet's outer plane of atoms, leaning from its nearest atom, with 1 In at 1.71 Å. The two sites are 2.80 Å apart, one above the other. The Pb and the H are 6.06 Å apart."}, {"higher_by_eV": {"HSE06": 0.3}, "net_spin_μB": 0, "structure": "One Pb lies 0.07 Å outwards and 0.26 Å sideways from a site of In, with 2 Se at 2.77 Å and 1 In at 2.94 Å. From it, that site's other neighbours are 1 Se at 3.23 Å. One H lies 1.22 Å beyond the sheet's outer plane of atoms, leaning from its nearest atom, with 1 Se at 1.48 Å. The sheet bends by 0.2 Å across the cell. The Pb and the H are 4.70 Å apart."}]}, {"charge": -1, "method": "HSE06", "net_spin_μB": 1, "structure": "One In lies 2.03 Å outwards from a site of In, with 1 H at 1.73 Å and 3 Se at 2.62 and 2.64 (×2) Å. One Pb lies 0.81 Å inwards and 0.51 Å sideways from a site of In, with 2 Se at 2.85 Å. From it, that site's other neighbours are 1 Se at 3.39 Å. One H lies 2.50 Å beyond the sheet's outer plane of atoms, in line with a site of In along the normal, with 1 In at 1.73 Å. The two sites are 2.80 Å apart, one above the other. The Pb and the H are 5.77 Å apart.", "largest_moments_μB": ["Pb 0.41", "Se 0.09", "In 0.06", "In 0.06", "In 0.06", "In 0.06"], "Bader_charges_e": ["In +1.15", "Pb +0.55", "H -0.33"], "one_electron_levels_in_the_gap_eV": {"HSE06": ["0.04 (×2): up, filled, 66% on Se, 33% on In", "0.11: up, filled, 67% on Se, 32% on In", "2.03: up, filled, 37% on Pb, 33% on Se, 29% on In", "0.06 (×2): down, filled, 66% on Se, 33% on In", "0.14: down, filled, 68% on Se, 30% on In"], "r²SCAN+rVV10 with spin–orbit coupling": ["0.06 (×4): filled", "0.13: filled", "0.17: filled", "1.88: filled"]}, "charge_correction_eV": 0.68, "nearest_atoms": ["In -0.14 -0.08 -3.46", "Pb 0.34 0.19 0.57", "H -0.09 -0.05 -5.18", "Se -2.02 -1.17 2.59", "Se -0.10 2.20 2.55", "Se 1.85 -1.18 2.55", "Se -2.35 -1.36 -2.83", "Se -0.11 2.46 -2.74", "Se 2.07 -1.33 -2.74", "In 1.92 3.44 1.45", "In 3.94 -0.06 1.45", "In -4.04 -0.10 1.42", "In -2.11 -3.45 1.42", "In 3.87 0.01 -1.33", "In 1.95 3.35 -1.33", "In 1.91 -3.53 1.41", "In -2.10 3.41 1.41", "In -4.14 -0.04 -1.38", "In -2.10 -3.56 -1.38", "In 1.88 -3.59 -1.39", "In -2.17 3.42 -1.39"], "next_states_found": [{"higher_by_eV": {"HSE06": 0.19}, "net_spin_μB": 1, "structure": "One Se lies 1.07 Å outwards and 0.97 Å sideways from a site of Se, with 1 H at 1.47 Å and 2 In at 2.67 and 3.07 Å. One Pb lies 0.09 Å outwards and 0.41 Å sideways from a site of In, with 2 Se at 2.80 and 2.92 Å and 2 In at 2.95 and 3.39 Å. One H lies 1.19 Å outwards and 0.67 Å sideways from a site of Se, with 1 Se at 1.47 Å. The two sites are 2.65 Å apart. The sheet bends by 0.2 Å across the cell. The Pb and the H are 2.81 Å apart."}]}], "lowest_neutral_shapes_of_the_search": [{"method": "r²SCAN+rVV10, roughly, in the small cell", "above_the_lowest_eV": 0.0, "net_spin_μB": 0, "structure": "One In lies 2.07 Å outwards from a site of In, with 1 H at 1.72 Å and 3 Se at 2.62 Å. One Pb lies 0.56 Å inwards from a site of In, with 3 Se at 2.82 Å. One H lies 2.52 Å beyond the sheet's outer plane of atoms, in line with a site of In along the normal, with 1 In at 1.72 Å. The two sites are 2.78 Å apart, one above the other. The Pb and the H are 6.01 Å apart."}, {"method": "r²SCAN+rVV10, roughly, in the small cell", "above_the_lowest_eV": 0.02, "net_spin_μB": 0, "structure": "One In lies 2.12 Å outwards from a site of In, with 1 H at 1.72 Å and 3 Se at 2.63 Å. One Pb lies 0.60 Å inwards from a site of In, with 3 Se at 2.83 (×2) and 2.86 Å. One H lies 2.55 Å beyond the sheet's outer plane of atoms, leaning from its nearest atom, with 1 In at 1.72 Å. The two sites are 2.78 Å apart, one above the other. The Pb and the H are 6.00 Å apart."}, {"method": "r²SCAN+rVV10, roughly, in the small cell", "above_the_lowest_eV": 0.57, "net_spin_μB": 0, "structure": "One Se lies 0.79 Å outwards and 0.91 Å sideways from a site of Se, with 1 H at 1.47 Å and 2 In at 2.75 Å. One Pb lies 0.08 Å inwards and 0.40 Å sideways from a site of In, with 2 Se at 2.81 Å and 1 In at 2.91 Å. One H lies 0.98 Å outwards and 0.55 Å sideways from a site of Se, with 1 Se at 1.47 Å. The two sites are 2.64 Å apart. The Pb and the H are 2.73 Å apart."}, {"method": "r²SCAN+rVV10, roughly, in the small cell", "above_the_lowest_eV": 1.02, "net_spin_μB": 0, "structure": "One Se lies 0.77 Å outwards and 0.89 Å sideways from a site of Se, with 1 H at 1.48 Å and 2 In at 2.76 Å. From it, that site's other neighbours are 1 In at 3.38 Å. One Pb lies 0.38 Å sideways from a site of In, with 3 Se at 2.78 Å and 1 In at 3.05 Å. One H lies 1.00 Å outwards and 0.58 Å sideways from a site of Se, with 1 Se at 1.48 Å. The two sites are 4.67 Å apart. The Pb and the H are 5.55 Å apart."}], "run_times": ["r²SCAN+rVV10 single point in our DFT code (36 atoms): 12 s on 4 vCPUs (AMD EPYC).", "r²SCAN+rVV10 rough relaxations of the search, up to eight in turn, in our DFT code, 21 runs (37 atoms): 71 to 2,200 s each on 4 vCPUs (AMD EPYC 9755).", "relaxations with a learned potential, and not DFT (37 atoms): 8 s on one shared H100.", "r²SCAN+rVV10 single point in our DFT code, 4 runs (144 to 145 atoms): 93 to 271 s each on 16 vCPUs (AMD EPYC, AMD EPYC 9755).", "r²SCAN+rVV10 relaxation in our DFT code, 8 runs (145 atoms): 383 to 1,153 s each on 16 vCPUs (AMD EPYC 9755, Intel Xeon 6975P-C).", "r²SCAN+rVV10 relaxation in our DFT code, in which at least one calculation stopped for want of memory, 8 runs (145 atoms): 241 to 472 s each on 16 vCPUs (AMD EPYC 9755).", "r²SCAN+rVV10 relaxation in our DFT code, 12 runs (145 to 257 atoms): 17 to 83 s each on one H100.", "HSE06 single point in our DFT code (144 atoms): 19 s on one H100.", "HSE06 relaxation in our DFT code, 18 runs (145 atoms): 20 to 80 s each on one H100.", "HSE06 search for a lower electronic state in our DFT code, 5 runs (145 atoms): 69 to 87 s each on one H100.", "r²SCAN+rVV10 search for a lower electronic state in our DFT code, in which at least one calculation stopped for want of memory, 5 runs (145 atoms): 264 to 572 s each on 16 vCPUs (AMD EPYC 9755).", "r²SCAN+rVV10 search for a lower electronic state in our DFT code, 5 runs (145 atoms): 19 to 27 s each on one H100.", "screened hybrid single point in our DFT code (144 atoms): 60 s on one H200.", "screened hybrid single point with a search for a lower electronic state in our DFT code, 4 runs (145 atoms): 96 to 239 s each on one H100.", "rev-vdW-DF2 single point in our DFT code (144 atoms): 96 s on 16 vCPUs (AMD EPYC).", "rev-vdW-DF2 relaxation with a search for a lower electronic state in our DFT code, 4 runs (145 atoms): 306 to 1,589 s each on 16 vCPUs (AMD EPYC 9755).", "r²SCAN+rVV10 spin–orbit single point in our DFT code (144 atoms): 19 s on one H200.", "r²SCAN+rVV10 spin–orbit single point with a search for a lower electronic state in our DFT code, 4 runs (145 atoms): 20 to 70 s each on one H100.", "r²SCAN+rVV10 single point in our DFT code, 3 runs (145 to 256 atoms): 16 to 21 s each on one H100.", "r²SCAN+rVV10 single point in our DFT code, in which at least one calculation stopped for want of memory, 2 runs (145 atoms): 348 to 381 s each on 16 vCPUs (AMD EPYC 9755)."]}